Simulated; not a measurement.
{"property": "core-level binding energies and their shifts (XPS)", "surface": "amorphous Ta₂O₅ with 4.7 OH per nm²", "species": "What this step leaves on the surface.", "step": "Later ligand exchange, on amorphous Ta₂O₅ with 4.7 OH per nm²: first AlMe₂Cl monomer binds at O–H and loses Me as CH₄; and in this step the grafted group loses Me as CH₄ to another O–H", "equation": "O–H* + O–AlMeCl* → (O)₂AlCl* + CH₄", "notation": "A star marks what is bound to the surface. The atoms before a grafted atom count the surface's hydrogens that its ligands have taken, and it may be bonded to more. Me is methyl.", "molecules": ["AlMe₂Cl, chlorodimethylaluminium (DMAC)", "CH₄, methane"], "structure_from": "r²SCAN+rVV10 in our DFT code relaxed it, after a search with a learned potential. In that functional the step's energy is -0.49 eV, where a negative one is downhill. That doesn't show that the step occurs, and the product may have lower forms.", "series": ["Core levels after a step on several surfaces: first AlMe₂Cl monomer binds at X–H and loses Me as CH₄; and in this step the grafted group loses Me as CH₄ to another X–H, changing the surface", "Core levels after a step on amorphous Ta₂O₅ with 4.7 OH per nm²: first a precursor of Al binds at O–H and loses Me as CH₄; and in this step the grafted group loses Me as CH₄ to another O–H, changing the rest of the precursor", "Core levels after a step on amorphous Ta₂O₅ with 4.7 OH per nm²: AlMe₂Cl monomer loses one Me after another, the first as it arrives from the gas, changing the number of ligands already lost"], "slab": "The slab was cut from a glass that the learned potential PET-MAD-S 1.6 quenched from the melt, and that r²SCAN+rVV10 relaxed to zero stress. Its lower part is held, and carries three split water molecules. That potential placed the water, and annealed the slab, and r²SCAN+rVV10 then chose among several forms. Here its cell has 66 O, 24 Ta, 10 H, Al and Cl in all, on 1.27 nm², which makes 0.79 of the added species per nm². This is one patch of 1.3 nm² of one glass, whose sites differ from each other and from other patches'. The clean face is metastable, as a rearranged form of a slab of 102 atoms lies about 1.0 eV lower in r²SCAN+rVV10.", "definition": "A binding energy is the energy that takes one electron out of that atom's core shell, with the other electrons relaxed and the nuclei held, as in the main line of an X-ray photoelectron spectrum (XPS). It counts from the clean face's vacuum level, with the substrate's own lines held where they are on the clean face, as spectra are aligned in practice. A measured spectrum counts from the sample's Fermi level, and so lies several eV lower, so it's the distances between the lines here, the substrate's included, that compare with one. A shift is this line less the other, so that a positive one is a higher binding energy. Its initial-state part is the change in the depth of the shell's Kohn–Sham level without a hole, and its final-state part is the rest, which is negative where the hole is better screened. Satellites, multiplets and vibrations are left out.", "method": "Plane-wave PAW DFT in VASP 6.6.1, in r²SCAN, HSE06 and PBEsol, all on that one structure, with a cutoff of 450 eV, real-space projectors, Gaussian smearing of 0.05 eV, the Γ point, and the Coulomb kernel cut off across the vacuum. The PAW files are O, Ta_pv, H, Al_GW and Cl_GW. Each energy is the difference of two self-consistent total energies, with and without the hole (ΔSCF). The hole is spherical and has no spin, and the rest of the core is frozen. The runs have no spin. The electron leaves the slab. Our own classical correction turns the thin slab, with a hole in every cell, into a thick solid with one hole. It treats the hole as a charge in a layered dielectric (after Komsa and Pasquarello, Phys. Rev. Lett. 110, 095505, 2013), whose permittivity is the slab's own answer to a field in r²SCAN. With a hole the bands' fillings are held, with few or no empty bands, so VASP's warnings of too few bands and of their order are expected. The energy is minimised until a step gains under 3 meV, or for at most 16 steps (twice, if those still gain over 30), in PBEsol from the ground state's orbitals, and then in each other functional from the last one's. That aims at the state which grows out of the ground state, though where the hole pulls an empty level down, electrons can drift into it. Charges are Bader's, from critic2, and count the hole's own. They're only a rough guide to a shift, since a hole makes its atom's basin swell, and the border between two atoms of one element moves easily. So a species' gain of Bader electrons overstates what the hole draws from the slab, most of all where its atom is bonded to the surface. A bond here is a distance within about 0.4 Å of the sum of two covalent radii. For H that is 0.3 Å, so a line's fragment may be named without an H that bridges to the surface.", "scale": "The calculation gives only differences, so each functional is made to match one measured line of each element, which no shift depends on: Al 2p3/2 at 72.7 eV from the Fermi level in aluminium (as given by Preobrajenski et al., 2021), with HSE06 made to match r²SCAN on AlCl3 gas instead; Cl 2p3/2 at 207.39 eV in HCl gas (as given by Beach, 1985); O 1s at 539.9 eV in H2O gas (as given by Ozaki et al., 2016); Ta 4f7/2 at 21.6 eV from the Fermi level in tantalum (as given by the X-Ray Data Booklet), with HSE06 made to match r²SCAN on TaCl5 gas instead. ", "known_errors": "Our lab check was on OH, water and small molecules on oxides, half of them on TiO₂. r²SCAN missed 14 measured shifts between two lines of one element in one sample by 0.30 eV on average, or 11% of their mean size (HSE06 by 0.31 eV and PBEsol by 0.29 eV), and by 1.1 at most, and had the right sign in 14 of the 14 of 0.2 eV or more. It missed 4 distances between lines of unlike elements by 0.34 eV on average, or 0.16% (HSE06 by 0.26 eV and PBEsol by 0.53 eV), and by 0.5 at most. That met our own marks. It had no case like this one, with such a species on this sort of substrate, so these values' errors may be larger. The scale of Al and Ta is set in a metallic crystal, and carries over to other materials less well. On such scales r²SCAN's binding energies of gases were off from measurements by -0.1 to +0.1 eV for Sn, -1.2 to -0.3 eV for Ti, -1.1 to -0.3 eV for Cr, +0.3 to +0.4 eV for Fe and +0.2 to +0.9 eV for Co (at most 0.3%), and no other element was tested. A distance between such a line and another element's has that error too, and shifts between like compounds should be surer. On the molecules by which we chose the PAW files, r²SCAN's shifts differed on average from those of all-electron PySCF, whose whole core relaxes, by 0.15 eV for Al (6%; 6 molecules; 0.09 eV in the final-state part alone), 0.09 eV for Cl (3%; 7 molecules; 0.03 eV in the final-state part alone), 0.03 eV for O (2%; 8 molecules; 0.05 eV in the final-state part alone) and 0.19 eV for Ta (6%; 3 molecules; 0.07 eV in the final-state part alone). In tests on a few insulators and semiconductors, a line moved by 0.03 eV on average and 0.16 at most with the holes twice as far apart, at the same coverage (21 holes, in PBEsol); by 0.03 eV on average and 0.10 at most with a thicker slab (9 holes, in PBEsol); by 0.01 eV on average and 0.08 at most with a finer k-mesh (15 holes, in PBEsol); by 0.03 eV on average and 0.13 at most with a cutoff of 600 eV and exact projectors (9 holes, in r²SCAN). Between our thin slabs of one compound, the distance of the substrate's own lines from each other varies by up to about 0.4 eV (0.7 in SrTiO₃). No shift of a surface species from a free molecule was checked against measurements, and such a one also has the error of the face's vacuum level. The lines are for this coverage, and include the field of the species in the other cells. In three PBEsol tests outside metals, a quarter of the coverage moved a line by 0.14 to 0.37 eV, or 14 to 27% of the species' change to the vacuum level. A line also depends on its structure: bonds 0.02 Å shorter moved one molecule's Hf 4f by 0.22 eV.", "substrate": {"about": "Its own lines are of a hole on one atom near the clean slab's middle, which is only 6 Å under its outermost atoms, moved by their initial-state shifts to the mean of that element's atoms there.", "binding_energy_eV": {"Ta 4f7/2": {"r²SCAN": 31.09, "HSE06": 31.19, "PBEsol": 30.48}, "O 1s": {"r²SCAN": 535.23, "HSE06": 535.32, "PBEsol": 535.34}}, "standard_deviation_of_those_atoms'_levels_in_r²SCAN_eV": {"Ta": 0.24, "O": 0.39}, "electronic_permittivity_in_the_slab's_middle_in_r²SCAN": 4.7, "change_of_the_vacuum_level_from_the_clean_face's_in_r²SCAN_eV": 0.63}, "lines": [{"line": "Al 2p3/2", "atom": "Al1", "which_is": "Al in AlCl, bonded to Cl, and to 3 O of the surface", "atoms_like_it_with_itself": 1, "bond_lengths_ang": {"Cl": [2.11], "surface O": [1.75, 1.79, 1.79]}, "height_over_the_clean_face's_outermost_heavy_atom_ang": -0.5, "binding_energy_eV": {"r²SCAN": 79.26, "HSE06": 79.26, "PBEsol": 79.02}, "shifts": [{"from": "free AlMe2Cl's Al bonded to 2 C and Cl", "eV": {"r²SCAN": -1.19, "HSE06": -1.17, "PBEsol": -1.34}, "initial-state_part_in_r²SCAN_eV": 0.03, "final-state_part_in_r²SCAN_eV": -1.22}], "in_r²SCAN": {"bader_charge_without_and_with_the_hole_e": [2.45, 2.84], "species'_gain_of_bader_electrons_with_the_hole": 0.4, "correction_for_the_hole's_images_already_included_eV": 2.57}}, {"line": "Cl 2p3/2", "atom": "Cl2", "which_is": "Cl in AlCl, bonded to Al", "atoms_like_it_with_itself": 1, "bond_lengths_ang": {"Al": [2.11]}, "height_over_the_clean_face's_outermost_heavy_atom_ang": 0.5, "binding_energy_eV": {"r²SCAN": 204.22, "HSE06": 204.24, "PBEsol": 204.19}, "shifts": [{"from": "free AlMe2Cl's Cl bonded to Al", "eV": {"r²SCAN": -1.14, "HSE06": -1.09, "PBEsol": -1.18}, "initial-state_part_in_r²SCAN_eV": -0.15, "final-state_part_in_r²SCAN_eV": -0.99}], "in_r²SCAN": {"bader_charge_without_and_with_the_hole_e": [-0.81, 0.04], "species'_gain_of_bader_electrons_with_the_hole": 0.15, "correction_for_the_hole's_images_already_included_eV": 2.77}}, {"line": "O 1s", "atom": "O3", "which_is": "surface O bonded to H and Ta, and to Al of the species", "atoms_like_it_with_itself": 1, "bond_lengths_ang": {"H": [0.96], "Ta": [2.2], "species Al": [1.79]}, "height_over_the_clean_face's_outermost_heavy_atom_ang": -0.8, "binding_energy_eV": {"r²SCAN": 537.66, "HSE06": 537.69, "PBEsol": 537.6}, "shifts": [{"from": "the substrate's own line", "eV": {"r²SCAN": 2.43, "HSE06": 2.38, "PBEsol": 2.26}, "initial-state_part_in_r²SCAN_eV": 0.78, "final-state_part_in_r²SCAN_eV": 1.65}], "in_r²SCAN": {"bader_charge_without_and_with_the_hole_e": [-1.4, -0.9], "correction_for_the_hole's_images_already_included_eV": 2.55}}, {"line": "O 1s", "atom": "O4", "which_is": "surface O bonded to 2 Ta, and to Al of the species", "atoms_like_it_with_itself": 1, "bond_lengths_ang": {"Ta": [2.02, 2.18], "species Al": [1.79]}, "height_over_the_clean_face's_outermost_heavy_atom_ang": -2.2, "binding_energy_eV": {"r²SCAN": 535.2, "HSE06": 535.26, "PBEsol": 535.28}, "shifts": [{"from": "the substrate's own line", "eV": {"r²SCAN": -0.03, "HSE06": -0.05, "PBEsol": -0.06}, "initial-state_part_in_r²SCAN_eV": -0.47, "final-state_part_in_r²SCAN_eV": 0.44}], "in_r²SCAN": {"bader_charge_without_and_with_the_hole_e": [-1.41, -0.85], "correction_for_the_hole's_images_already_included_eV": 2.36}}, {"line": "O 1s", "atom": "O5", "which_is": "surface O bonded to Ta, and to Al of the species", "atoms_like_it_with_itself": 1, "bond_lengths_ang": {"Ta": [1.89], "species Al": [1.75]}, "height_over_the_clean_face's_outermost_heavy_atom_ang": -0.2, "binding_energy_eV": {"r²SCAN": 535.01, "HSE06": 535.04, "PBEsol": 535.1}, "shifts": [{"from": "the substrate's own line", "eV": {"r²SCAN": -0.22, "HSE06": -0.27, "PBEsol": -0.24}, "initial-state_part_in_r²SCAN_eV": -0.7, "final-state_part_in_r²SCAN_eV": 0.48}], "in_r²SCAN": {"bader_charge_without_and_with_the_hole_e": [-1.31, -0.77], "correction_for_the_hole's_images_already_included_eV": 2.53}}], "agreement_of_the_functionals": {"shifts_whose_sign_they_agree_on": 4, "shifts_whose_sign_they_disagree_on": 0, "other_shifts_within_0.1_eV_of_zero_in_one_or_more": 1, "their_mean_span": "0.10 eV, or 10% of the shifts' mean size"}, "clean_face's_top_atoms'_binding_energies_in_r²SCAN_eV": ["O bonded to H and Ta, 1.2 Å deep: 535.55", "O bonded to H and Ta, 0.3 Å deep: 537.35", "O bonded to H and 2 Ta, 1.8 Å deep: 536.95", "O bonded to 2 Ta, 3.0 Å deep: 535.31", "O bonded to 3 Ta, 2.8 Å deep: 535.59"], "structure": {"about": "In Å, with z along the outward normal. The atoms with lines are numbered, and the rest of the species and the slab's nearest atoms follow.", "cell_ang": [[11.128, 0.0, 0.0], [-0.443, 11.412, 0.0], [0.0, 0.0, 23.0]], "atoms": ["Al1 0.00 0.00 0.00", "Cl2 1.40 -1.23 0.99", "O3 -1.58 -0.79 -0.27", "O4 0.09 0.31 -1.76", "O5 0.14 1.72 0.29", "H -1.95 -1.54 0.20", "Ta 0.49 2.43 -1.43", "Ta -1.51 -0.71 -2.47", "O -0.14 -2.26 -2.20", "O 1.18 2.15 -3.27", "O 2.48 1.50 -1.32", "O -0.84 -0.43 -4.20", "O -2.67 0.78 -2.47", "H 2.78 0.94 -0.59", "Ta 2.54 0.84 -3.29", "O -1.21 2.93 -2.05", "O 1.29 4.12 -1.02", "O -2.81 -2.03 -2.79", "O 3.03 -0.86 -2.51", "H 3.05 -4.09 0.44"]}, "run_times": ["the ground state of a slab in VASP, in PBEsol and then r²SCAN and then HSE06, with its answer to a field (102 atoms): 1,823 s on 16 vCPUs (AMD EPYC).", "a core hole of a slab in VASP, in PBEsol and then r²SCAN and then HSE06, 5 runs (102 atoms): 753 to 932 s each on 16 vCPUs (AMD EPYC, Intel Xeon)."]}